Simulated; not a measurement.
{"formula": "YVNi2Sn2", "space_group": "Pmn2_1", "property": "relaxed structure and formation energy", "method": {"name": "r²SCAN", "program": "dft", "known_error": "On alloys and other crystals with few anions or none in our tests, it missed measured formation enthalpies by 0.05 eV per atom and volumes by 1.5% on average. Its competing phases and elements may have used any of our builds. Put on one zero, their energies agreed within 0.13 meV per atom in nine of ten, but about one magnetic run in fifty ended in another state."}, "notes": ["A learned potential took the relaxation's first steps, and DFT finished it. No distortion of lower symmetry was looked for, except any that an order of spins or orbitals brings, so the crystal may be unstable against one.", "The values with spin–orbit coupling rest on a further run, with no atom moved. All the others leave it out.", "The hull is built from a list of measured and predicted phases of these elements, in the same method. Most of those were relaxed by a learned potential and then loosely by DFT, which in a few left the potential's cell as it was.", "In our tests the cohesive energies of 22 transition metals missed by 0.4 eV per atom on average, and a compound carries its elements' errors in proportion.", "A label such as Ni1 counts that element's sites, in the structure's order.", "Our list of phases has no other structure of this formula, so none was compared.", "In an intermetallic compound, boride, carbide or silicide of a transition metal, the gap in r²SCAN can be too wide as well as too narrow."], "caution": "Some of these results are doubtful; see the notes after them.", "values": {"formation_energy_eV_per_atom": -0.425, "energy_above_hull_meV_per_atom": 43, "cohesive_energy_eV_per_atom": 4.53, "band_gap_eV": 0.43, "gap_is_direct": false, "least_direct_gap_eV": 0.57, "density_g_per_cm3": 7.27, "volume_Å3_per_atom": 18.82, "magnetic_order": "none", "formation_energy_with_spin_orbit_eV_per_atom": -0.426, "band_gap_with_spin_orbit_eV": 0.42, "least_direct_gap_with_spin_orbit_eV": 0.57, "dimensions_of_bonding": 3, "is_polar": true, "nearest_neighbours_Å": {"V–Ni": 2.3, "Ni–Sn": 2.48, "Y–Ni": 2.72}, "neighbours": {"Y": "4 Ni (2 at 2.72, 1 at 2.80 and 1 at 2.88 Å) and 6 Sn at 3.06 to 3.14 Å", "V": "4 Ni (1 at 2.30, 1 at 2.50 and 2 at 2.62 Å) and 6 Sn at 2.93 to 3.14 Å", "Ni1": "4 Sn (1 at 2.48, 1 at 2.55 and 2 at 2.60 Å), 3 V (1 at 2.50 and 2 at 2.62 Å) and 1 Y at 2.88 Å", "Ni2": "1 V at 2.30 Å, 4 Sn (2 at 2.58, 1 at 2.65 and 1 at 3.10 Å) and 3 Y (2 at 2.72 and 1 at 2.80 Å)", "Sn1": "4 Ni (1 at 2.55, 2 at 2.58 and 1 at 3.10 Å), 2 V at 2.93 Å and 4 Y (1 at 3.06, 1 at 3.10 and 2 at 3.13 Å)", "Sn2": "4 Ni (1 at 2.48, 2 at 2.60 and 1 at 2.65 Å), 4 V (2 at 2.95, 1 at 3.00 and 1 at 3.14 Å) and 2 Y at 3.14 Å"}, "shortest_distances_of_other_pairs_Å": {"Ni–Ni": 3.84}, "lowest_mixture_of_other_formulas": [{"formula": "YNiSn2", "space_group": "Pnma", "share_of_atoms": 0.667, "formation_energy_eV_per_atom": -0.6, "structure_is_from": "the Materials Project"}, {"formula": "V3Ni2", "space_group": "P2/m", "share_of_atoms": 0.208, "formation_energy_eV_per_atom": -0.192, "structure_is_from": "the Materials Project"}, {"formula": "VNi2", "space_group": "Immm", "share_of_atoms": 0.125, "formation_energy_eV_per_atom": -0.226, "structure_is_from": "the Materials Project"}], "energy_above_that_mixture_meV_per_atom": 43}, "structure": {"cell": {"a": 4.274, "b": 8.606, "c": 6.141}, "sites": [["Y", "2a", 0, 0.1194, 0], ["V", "2a", 0, 0.6213, 0.0151], ["Ni", "2a", 0, 0.3935, 0.268], ["Ni", "2a", 0, 0.839, 0.231], ["Sn", "2a", 0, 0.1457, 0.4966], ["Sn", "2a", 0, 0.6144, 0.5271]], "relaxed_in": "r²SCAN", "before_relaxation": {"source": "a calculated one from the Open Quantum Materials Database", "space_group": "Pmn2_1", "cell": {"a": 4.302, "b": 8.606, "c": 6.163}, "sites": [["Y", "2a", 0, 0.1193, 0], ["V", "2a", 0, 0.6217, 0.0111], ["Ni", "2a", 0, 0.3931, 0.2643], ["Ni", "2a", 0, 0.8408, 0.2316], ["Sn", "2a", 0, 0.1449, 0.4958], ["Sn", "2a", 0, 0.6143, 0.526]]}}, "notes_on_the_results": {"notes": ["With a gap as narrow as this crystal's, r²SCAN can put the wrong valley lowest, as it does in Ge.", "The formation energy is relative to hcp Y (ferromagnetic in r²SCAN, unlike the real metal; the moments lower that metal by about 40 meV per Y atom), bcc V, ferromagnetic fcc Ni and grey Sn.", "No moments survive from a start with parallel spins.", "The band gap is indirect, from Γ to a point near k = (0.48, 0, 0). The least direct gap lies at Γ. Here k is in the reciprocal axes of the conventional cell."]}, "run_times": {"relaxation_and_ground_state": ["The learned potential PET-OMat, first guess at the structure, which DFT may not use (12 atoms): 9 s on 4 vCPUs (AMD EPYC).", "r²SCAN single point, 4 runs (12 atoms): from 11 s (48 k-points) to 64 s (256 k-points) on 4 vCPUs (Intel Xeon), summing to 2.5 min.", "r²SCAN relaxation (12 atoms, 90 k-points, 5 steps): 13 s on 16 vCPUs (Intel Xeon).", "r²SCAN single point with band energies (12 atoms, 108 k-points, bands at 126 k-points): 26 s on 16 vCPUs (Intel Xeon).", "r²SCAN single point with band energies, 2 runs (12 atoms, 108 k-points): 20 s (bands at 20 k-points) and 39 s (bands at 18 k-points) on 4 vCPUs (Intel Xeon).", "r²SCAN+SOC single point with band energies (12 atoms, 48 k-points, bands at 15 k-points): 30 s on 16 vCPUs (Intel Xeon).", "Together these used 33 vCPU-minutes."]}}